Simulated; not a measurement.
{"material": "amorphous Ta₀.₆Mg₀.₄O₁.₉ on Si", "family": "amorphous insulators on silicon, germanium and other cubic channels", "design": {"channel": "Si", "host": "Ta", "guest": "Mg", "share": 0.4, "nitrogen": 0}, "what": "one periodic stack of amorphous Ta₀.₆Mg₀.₄O₁.₉ and Si(001), with two interfaces", "formula": "Mg16Ta24O92Si88", "method": "A stack is periodic, with two abrupt interfaces on Si(001), and has no native oxide, interlayer, hydrogen or fixed charge. The insulator has just enough extra anions to take the electrons of the faces' cut bonds. The insulator was melted and quenched between the faces by the learned potential PET-MAD, with every mass set to 25 u, under restraints that keep the channel whole, its back bonds free of anions, the anions apart and the film unpolarised. Then r²SCAN relaxed it for up to about eight steps at one k-point, with the channel's inner planes held, and lined up the two sides by the potentials at their atoms. The insulator's edges are medians over 6 cells of the glass alone, which PET-MAD quenched and r²SCAN relaxed. They are from PBE0 with 1/ε∞ of exact exchange, in one snapshot of PET-MAD's zero-point and 300 K vibrations. The channel's edges are HSE06's at r²SCAN's lattice, with the valence edge raised as spin–orbit coupling raises r²SCAN's. The code is our DFT code, but for the channel's lattice and spin–orbit shift and the glass's ε∞, which are VASP's.", "check_against_measurements": {"summary": "This method failed its check, against internal photoemission from one group on 12 channels and photoemission from seven groups on silicon. Between channels, a change in the insulator's conduction edge over the channel's valence edge was 0.68 eV off (root mean square), where 0.5 was allowed and predicting no change gives 0.70. A change of insulator was 0.69 eV off for electrons, against 0.64, and 0.87 for holes, against 0.92. Without silica, both were about twice as far off as predicting no change. Against internal photoemission, the conduction edges of insulators other than silica lay 0.5 eV too low on silicon, on average, and 0.5 eV too high on germanium. Barriers for holes were 0.7 eV too high on average, and Al₂O₃'s and HfO₂'s on silicon 0.9 to 2.3 eV too high. Nine of the alloy channels weren't compared, SiGe among them. The channel's gap, which the barrier for electrons subtracts, is unchecked, as are the density, the permittivity and the bonds.", "properties": {}}, "caveats": ["The potential feels no long-range field, and it sets where the ions near the interface end up, and so the interface's dipole. Melting eight pairs again in r²SCAN moved their mean barriers by up to 0.7 eV, and the standard errors leave that out.", "A stack has a gap if r²SCAN gives it over 0.3 eV at its one k-point. The others are averaged in, and the mean is unsound if they are the majority.", "By our own rule, a cell is partly crystallised if its cations' strongest Bragg peak is over half a perfect crystal's. Glassy ones have 0.15 to 0.4 of it, and some lie between.", "The hybrid's gaps of these glasses can miss those of real films by about 2 eV either way. Silica's is 9.9 eV against a measured 8.9 (Afanas'ev and Stesmans, 2000)."], "against_photoemission": "This very pair wasn't compared. In the check's Ta₂O₅ on Si, the barrier for holes is 0.53 eV above one group's measured value. This design may miss by another amount.", "this_stack": {"electron_barrier_ev": 1.298, "hole_barrier_ev": 3.86, "r2scan_gap_at_one_k_point_ev": 1.235}, "mean_of_all_stacks": {"electron_barrier_ev": 1.12, "hole_barrier_ev": 4.038, "percent_with_a_gap": 90.0}, "partly_crystallised": false, "strongest_bragg_peak_of_the_cations": 0.207, "mean_atom_of_the_channel_faces": {"bonds_to_insulator_anions": 2.0, "bonds_to_insulator_cations": 0.125, "bonds_along_the_face": 0.0, "share_with_under_four_bonds": 0.0}, "largest_force_left_ev_angstrom": 0.051, "quench_ps": 14.7, "structure_from_learned_potential": {"lattice_angstrom": [[10.88, 0.0, 0.0], [0.0, 10.88, 0.0], [0.0, 0.0, 30.705]], "sites_fractional": [["Si", 0.987, 0.9962, 0.4432], ["Si", 0.2828, 0.2913, 0.4397], ["Si", 0.984, 0.4875, 0.443], ["Si", 0.2724, 0.7962, 0.4391], ["Si", 0.4897, 0.9897, 0.4384], ["Si", 0.7627, 0.2846, 0.4524], ["Si", 0.481, 0.5084, 0.4393], ["Si", 0.7886, 0.7802, 0.4519], ["Si", 0.1241, 0.3798, 0.3981], ["Si", 0.3831, 0.1377, 0.3977], ["Si", 0.1241, 0.8918, 0.3963], ["Si", 0.3673, 0.6387, 0.3962], ["Si", 0.6249, 0.3839, 0.4017], ["Si", 0.8653, 0.1352, 0.4038], ["Si", 0.6367, 0.8727, 0.4018], ["Si", 0.8775, 0.634, 0.4016], ["Si", 0.9983, 0.2485, 0.3561], ["Si", 0.2549, 0.0109, 0.3536], ["Si", 0.0033, 0.7532, 0.3551], ["Si", 0.2482, 0.5044, 0.3536], ["Si", 0.5093, 0.2574, 0.3541], ["Si", 0.7513, 0.0043, 0.3563], ["Si", 0.5067, 0.754, 0.3549], ["Si", 0.7519, 0.5065, 0.3564], ["Si", 0.125, 0.125, 0.31], ["Si", 0.375, 0.375, 0.31], ["Si", 0.125, 0.625, 0.31], ["Si", 0.375, 0.875, 0.31], ["Si", 0.625, 0.125, 0.31], ["Si", 0.875, 0.375, 0.31], ["Si", 0.625, 0.625, 0.31], ["Si", 0.875, 0.875, 0.31], ["Si", 0.0, 0.0, 0.2657], ["Si", 0.25, 0.25, 0.2657], ["Si", 0.0, 0.5, 0.2657], ["Si", 0.25, 0.75, 0.2657], ["Si", 0.5, 0.0, 0.2657], ["Si", 0.75, 0.25, 0.2657], ["Si", 0.5, 0.5, 0.2657], ["Si", 0.75, 0.75, 0.2657], ["Si", 0.125, 0.375, 0.2215], ["Si", 0.375, 0.125, 0.2215], ["Si", 0.125, 0.875, 0.2215], ["Si", 0.375, 0.625, 0.2215], ["Si", 0.625, 0.375, 0.2215], ["Si", 0.875, 0.125, 0.2215], ["Si", 0.625, 0.875, 0.2215], ["Si", 0.875, 0.625, 0.2215], ["Si", 0.0, 0.25, 0.1772], ["Si", 0.25, 0.0, 0.1772], ["Si", 0.0, 0.75, 0.1772], ["Si", 0.25, 0.5, 0.1772], ["Si", 0.5, 0.25, 0.1772], ["Si", 0.75, 0.0, 0.1772], ["Si", 0.5, 0.75, 0.1772], ["Si", 0.75, 0.5, 0.1772], ["Si", 0.125, 0.125, 0.1329], ["Si", 0.375, 0.375, 0.1329], ["Si", 0.125, 0.625, 0.1329], ["Si", 0.375, 0.875, 0.1329], ["Si", 0.625, 0.125, 0.1329], ["Si", 0.875, 0.375, 0.1329], ["Si", 0.625, 0.625, 0.1329], ["Si", 0.875, 0.875, 0.1329], ["Si", 0.9965, 0.9996, 0.0901], ["Si", 0.2529, 0.2472, 0.091], ["Si", 0.9966, 0.5008, 0.087], ["Si", 0.25, 0.7478, 0.0882], ["Si", 0.5037, 0.9976, 0.0863], ["Si", 0.7488, 0.2516, 0.087], ["Si", 0.4989, 0.5024, 0.0891], ["Si", 0.7462, 0.753, 0.0861], ["Si", 0.1284, 0.3693, 0.0478], ["Si", 0.3729, 0.1236, 0.0455], ["Si", 0.1157, 0.8685, 0.047], ["Si", 0.3743, 0.6234, 0.0431], ["Si", 0.6202, 0.3787, 0.0441], ["Si", 0.8768, 0.124, 0.0445], ["Si", 0.6307, 0.8835, 0.0369], ["Si", 0.8628, 0.6188, 0.0412], ["Si", 0.0267, 0.2257, 0.004], ["Si", 0.2236, 0.0117, 0.0062], ["Si", 0.9713, 0.7655, 0.0017], ["Si", 0.2696, 0.4681, 0.0026], ["Si", 0.4786, 0.2687, 0.0024], ["Si", 0.7897, 0.9934, 0.9907], ["Si", 0.5161, 0.7311, 0.999], ["Si", 0.7149, 0.5163, 0.9939], ["Ta", 0.6542, 0.3454, 0.5558], ["Ta", 0.7601, 0.4684, 0.6976], ["Mg", 0.0103, 0.2868, 0.9041], ["O", 0.028, 0.3245, 0.8279], ["O", 0.5781, 0.3859, 0.6177], ["O", 0.8568, 0.8126, 0.6189], ["O", 0.9508, 0.0776, 0.7525], ["O", 0.9114, 0.8529, 0.7092], ["O", 0.4048, 0.6837, 0.6496], ["O", 0.5512, 0.2125, 0.9628], ["O", 0.639, 0.1048, 0.872], ["O", 0.5055, 0.3993, 0.5367], ["O", 0.2796, 0.5974, 0.7273], ["Mg", 0.865, 0.834, 0.5468], ["Mg", 0.5109, 0.2216, 0.6338], ["Mg", 0.3243, 0.6481, 0.8512], ["Ta", 0.5146, 0.2928, 0.7411], ["O", 0.0645, 0.256, 0.6366], ["O", 0.2187, 0.3233, 0.5644], ["O", 0.5189, 0.1409, 0.6975], ["Ta", 0.7965, 0.0753, 0.8787], ["O", 0.3878, 0.2563, 0.8675], ["Ta", 0.5086, 0.5523, 0.6297], ["O", 0.8487, 0.0651, 0.6579], ["Ta", 0.3396, 0.8672, 0.9117], ["O", 0.8155, 0.8874, 0.8788], ["O", 0.752, 0.4831, 0.5412], ["O", 0.5384, 0.5908, 0.4762], ["Ta", 0.0795, 0.85, 0.6893], ["O", 0.737, 0.7699, 0.797], ["O", 0.1603, 0.1937, 0.9007], ["O", 0.1093, 0.9975, 0.6629], ["O", 0.7488, 0.4603, 0.9458], ["O", 0.8333, 0.2642, 0.8852], ["Mg", 0.3293, 0.4266, 0.5262], ["Ta", 0.8254, 0.9295, 0.7705], ["Ta", 0.3361, 0.7383, 0.7578], ["O", 0.0537, 0.0658, 0.4836], ["O", 0.5224, 0.9155, 0.5602], ["O", 0.7084, 0.2526, 0.5015], ["O", 0.3075, 0.4125, 0.7964], ["Ta", 0.5131, 0.967, 0.6928], ["O", 0.2215, 0.726, 0.9039], ["O", 0.8792, 0.8734, 0.985], ["O", 0.441, 0.783, 0.8721], ["O", 0.3289, 0.1971, 0.6336], ["Ta", 0.209, 0.4192, 0.7398], ["O", 0.192, 0.8428, 0.732], ["O", 0.0174, 0.736, 0.5584], ["O", 0.3935, 0.9555, 0.6506], ["O", 0.1087, 0.2739, 0.7462], ["Mg", 0.9372, 0.4523, 0.5311], ["Ta", 0.115, 0.1815, 0.5267], ["O", 0.206, 0.7696, 0.4854], ["O", 0.5558, 0.0511, 0.4806], ["O", 0.8741, 0.3872, 0.4589], ["O", 0.4352, 0.8782, 0.7363], ["O", 0.2696, 0.8364, 0.5819], ["O", 0.0796, 0.5154, 0.7721], ["O", 0.9962, 0.6834, 0.8593], ["O", 0.4908, 0.2176, 0.793], ["O", 0.2733, 0.9307, 0.9657], ["Ta", 0.0246, 0.499, 0.829], ["O", 0.623, 0.3767, 0.8651], ["O", 0.8016, 0.3046, 0.5981], ["O", 0.5515, 0.4382, 0.779], ["O", 0.8447, 0.5065, 0.8315], ["O", 0.0383, 0.5351, 0.488], ["O", 0.7166, 0.6392, 0.8816], ["Ta", 0.2684, 0.1165, 0.8679], ["Ta", 0.6163, 0.0363, 0.5391], ["O", 0.1039, 0.7127, 0.6537], ["O", 0.784, 0.5557, 0.7461], ["O", 0.6147, 0.561, 0.679], ["Ta", 0.0424, 0.1682, 0.7967], ["O", 0.4596, 0.7729, 0.9518], ["O", 0.3822, 0.8922, 0.4523], ["O", 0.1662, 0.4366, 0.6788], ["O", 0.2396, 0.7461, 0.8076], ["O", 0.1253, 0.1162, 0.9903], ["O", 0.6641, 0.3262, 0.7119], ["O", 0.3714, 0.4086, 0.4578], ["O", 0.5614, 0.6476, 0.5839], ["O", 0.4461, 0.528, 0.8675], ["O", 0.7654, 0.0315, 0.8105], ["O", 0.2628, 0.5838, 0.5489], ["O", 0.1506, 0.0755, 0.57], ["Mg", 0.6381, 0.62, 0.5253], ["O", 0.6962, 0.9353, 0.7228], ["Mg", 0.4465, 0.8153, 0.6052], ["O", 0.2103, 0.944, 0.8716], ["O", 0.0148, 0.6966, 0.9565], ["Mg", 0.1051, 0.8305, 0.8372], ["Mg", 0.9818, 0.1631, 0.6898], ["O", 0.1746, 0.5309, 0.8603], ["Ta", 0.7902, 0.9124, 0.6627], ["O", 0.9831, 0.2777, 0.5369], ["Mg", 0.9607, 0.6561, 0.6153], ["Ta", 0.9295, 0.3725, 0.6269], ["Ta", 0.1032, 0.5977, 0.9173], ["Mg", 0.2489, 0.6001, 0.6621], ["O", 0.3451, 0.4643, 0.6263], ["O", 0.2021, 0.1145, 0.8086], ["O", 0.1994, 0.5138, 0.9575], ["O", 0.6193, 0.9023, 0.6466], ["Ta", 0.7722, 0.4292, 0.8852], ["O", 0.5882, 0.1714, 0.5776], ["O", 0.8528, 0.5341, 0.6488], ["O", 0.612, 0.6235, 0.9781], ["O", 0.7571, 0.7408, 0.5019], ["O", 0.2434, 0.2423, 0.4875], ["O", 0.9713, 0.2924, 0.9634], ["Ta", 0.8261, 0.7419, 0.8498], ["Mg", 0.5454, 0.6607, 0.9047], ["Ta", 0.4524, 0.3894, 0.8311], ["O", 0.3667, 0.3479, 0.7169], ["O", 0.8976, 0.885, 0.4623], ["Ta", 0.2287, 0.3288, 0.6246], ["O", 0.8909, 0.3375, 0.6887], ["O", 0.9788, 0.4724, 0.8993], ["Ta", 0.1863, 0.7306, 0.5445], ["O", 0.4705, 0.6736, 0.7848], ["O", 0.0108, 0.488, 0.5914], ["O", 0.9648, 0.0986, 0.8455], ["O", 0.9531, 0.8537, 0.8032], ["O", 0.3743, 0.3707, 0.986], ["Mg", 0.5173, 0.1797, 0.9054], ["O", 0.7904, 0.0535, 0.9416], ["Mg", 0.6363, 0.612, 0.7779], ["O", 0.4005, 0.0362, 0.901], ["O", 0.7742, 0.9853, 0.544], ["Mg", 0.2442, 0.008, 0.6169]]}, "structure_after_r2scan": {"lattice_angstrom": [[10.88, 0.0, 0.0], [0.0, 10.88, 0.0], [0.0, 0.0, 30.705]], "sites_fractional": [["Si", 0.983, 0.991, 0.4421], ["Si", 0.2763, 0.2824, 0.4384], ["Si", 0.9858, 0.4822, 0.4422], ["Si", 0.2726, 0.7897, 0.4391], ["Si", 0.4894, 0.9813, 0.4389], ["Si", 0.7651, 0.2784, 0.4502], ["Si", 0.4743, 0.4997, 0.4412], ["Si", 0.7827, 0.7694, 0.4453], ["Si", 0.1234, 0.3758, 0.3968], ["Si", 0.3838, 0.1321, 0.3986], ["Si", 0.1252, 0.8883, 0.3971], ["Si", 0.3671, 0.633, 0.3969], ["Si", 0.6236, 0.3818, 0.4029], ["Si", 0.8645, 0.1308, 0.4027], ["Si", 0.6326, 0.8695, 0.3995], ["Si", 0.8793, 0.6261, 0.3993], ["Si", 0.9968, 0.2463, 0.3551], ["Si", 0.2543, 0.0086, 0.3538], ["Si", 0.0036, 0.7522, 0.3545], ["Si", 0.2475, 0.5027, 0.3532], ["Si", 0.5079, 0.2552, 0.3546], ["Si", 0.7498, 0.0019, 0.3551], ["Si", 0.5028, 0.7497, 0.3541], ["Si", 0.7494, 0.5021, 0.3556], ["Si", 0.125, 0.125, 0.31], ["Si", 0.375, 0.375, 0.31], ["Si", 0.125, 0.625, 0.31], ["Si", 0.375, 0.875, 0.31], ["Si", 0.625, 0.125, 0.31], ["Si", 0.875, 0.375, 0.31], ["Si", 0.625, 0.625, 0.31], ["Si", 0.875, 0.875, 0.31], ["Si", 0.0, 0.0, 0.2657], ["Si", 0.25, 0.25, 0.2657], ["Si", 0.0, 0.5, 0.2657], ["Si", 0.25, 0.75, 0.2657], ["Si", 0.5, 0.0, 0.2657], ["Si", 0.75, 0.25, 0.2657], ["Si", 0.5, 0.5, 0.2657], ["Si", 0.75, 0.75, 0.2657], ["Si", 0.125, 0.375, 0.2215], ["Si", 0.375, 0.125, 0.2215], ["Si", 0.125, 0.875, 0.2215], ["Si", 0.375, 0.625, 0.2215], ["Si", 0.625, 0.375, 0.2215], ["Si", 0.875, 0.125, 0.2215], ["Si", 0.625, 0.875, 0.2215], ["Si", 0.875, 0.625, 0.2215], ["Si", 0.0, 0.25, 0.1772], ["Si", 0.25, 0.0, 0.1772], ["Si", 0.0, 0.75, 0.1772], ["Si", 0.25, 0.5, 0.1772], ["Si", 0.5, 0.25, 0.1772], ["Si", 0.75, 0.0, 0.1772], ["Si", 0.5, 0.75, 0.1772], ["Si", 0.75, 0.5, 0.1772], ["Si", 0.125, 0.125, 0.1329], ["Si", 0.375, 0.375, 0.1329], ["Si", 0.125, 0.625, 0.1329], ["Si", 0.375, 0.875, 0.1329], ["Si", 0.625, 0.125, 0.1329], ["Si", 0.875, 0.375, 0.1329], ["Si", 0.625, 0.625, 0.1329], ["Si", 0.875, 0.875, 0.1329], ["Si", 0.9979, 0.9976, 0.0898], ["Si", 0.2536, 0.2458, 0.0909], ["Si", 0.9993, 0.4981, 0.0872], ["Si", 0.2514, 0.7461, 0.0887], ["Si", 0.505, 0.9958, 0.0866], ["Si", 0.7517, 0.2486, 0.0875], ["Si", 0.5012, 0.5003, 0.0895], ["Si", 0.7483, 0.7508, 0.0862], ["Si", 0.1282, 0.366, 0.0469], ["Si", 0.3731, 0.1193, 0.0458], ["Si", 0.1179, 0.8649, 0.0471], ["Si", 0.3749, 0.6205, 0.0437], ["Si", 0.6229, 0.3745, 0.045], ["Si", 0.8781, 0.1218, 0.0438], ["Si", 0.6317, 0.8797, 0.0369], ["Si", 0.8654, 0.615, 0.0415], ["Si", 0.0307, 0.2193, 0.003], ["Si", 0.2265, 0.0057, 0.0062], ["Si", 0.9744, 0.7612, 0.0023], ["Si", 0.2738, 0.4638, 0.0037], ["Si", 0.4806, 0.2645, 0.0042], ["Si", 0.7908, 0.986, 0.9922], ["Si", 0.5186, 0.7247, 0.0003], ["Si", 0.7177, 0.5112, 0.9955], ["Ta", 0.6541, 0.3228, 0.5535], ["Ta", 0.7647, 0.4553, 0.6947], ["Mg", 0.0183, 0.2741, 0.9019], ["O", 0.0337, 0.3192, 0.8293], ["O", 0.5775, 0.364, 0.6163], ["O", 0.9074, 0.801, 0.639], ["O", 0.9522, 0.0754, 0.7577], ["O", 0.9308, 0.8584, 0.7175], ["O", 0.4087, 0.6626, 0.6484], ["O", 0.554, 0.2059, 0.9651], ["O", 0.6452, 0.105, 0.8717], ["O", 0.5016, 0.3685, 0.5362], ["O", 0.2925, 0.5713, 0.7274], ["Mg", 0.8851, 0.8263, 0.5258], ["Mg", 0.5164, 0.1976, 0.6318], ["Mg", 0.3331, 0.6405, 0.8489], ["Ta", 0.5274, 0.2739, 0.7408], ["O", 0.069, 0.24, 0.6361], ["O", 0.2206, 0.306, 0.564], ["O", 0.5281, 0.1223, 0.6956], ["Ta", 0.8006, 0.0683, 0.88], ["O", 0.4037, 0.245, 0.8675], ["Ta", 0.5115, 0.5299, 0.6282], ["O", 0.8692, 0.0665, 0.6643], ["Ta", 0.3455, 0.8587, 0.912], ["O", 0.8161, 0.8775, 0.8813], ["O", 0.7476, 0.4643, 0.5398], ["O", 0.519, 0.5752, 0.4821], ["Ta", 0.0766, 0.818, 0.6802], ["O", 0.7468, 0.7582, 0.7987], ["O", 0.1752, 0.1896, 0.8991], ["O", 0.1306, 0.9575, 0.6559], ["O", 0.7547, 0.454, 0.9474], ["O", 0.8371, 0.2586, 0.8862], ["Mg", 0.3299, 0.4126, 0.5259], ["Ta", 0.8373, 0.9174, 0.774], ["Ta", 0.3396, 0.7227, 0.7549], ["O", 0.0367, 0.0537, 0.4865], ["O", 0.5327, 0.8844, 0.559], ["O", 0.7142, 0.2386, 0.4991], ["O", 0.3166, 0.3949, 0.797], ["Ta", 0.5253, 0.9488, 0.6896], ["O", 0.2233, 0.7208, 0.9018], ["O", 0.8834, 0.8688, 0.9847], ["O", 0.4468, 0.7716, 0.8729], ["O", 0.3344, 0.1738, 0.6321], ["Ta", 0.2204, 0.4023, 0.7404], ["O", 0.1946, 0.7983, 0.7226], ["O", 0.0113, 0.7286, 0.5564], ["O", 0.415, 0.936, 0.6446], ["O", 0.1094, 0.2606, 0.7469], ["Mg", 0.9327, 0.4356, 0.5275], ["Ta", 0.1108, 0.169, 0.5279], ["O", 0.2053, 0.7567, 0.4852], ["O", 0.5615, 0.0326, 0.4818], ["O", 0.879, 0.3781, 0.4601], ["O", 0.4414, 0.8583, 0.7316], ["O", 0.2734, 0.8162, 0.5786], ["O", 0.0897, 0.5021, 0.7719], ["O", 0.0025, 0.6752, 0.8615], ["O", 0.5055, 0.2004, 0.7926], ["O", 0.2795, 0.9233, 0.9661], ["Ta", 0.0325, 0.494, 0.8286], ["O", 0.6342, 0.3771, 0.864], ["O", 0.7916, 0.2813, 0.5986], ["O", 0.5587, 0.424, 0.778], ["O", 0.8522, 0.505, 0.8323], ["O", 0.0377, 0.529, 0.488], ["O", 0.7217, 0.6307, 0.8843], ["Ta", 0.2809, 0.1085, 0.8667], ["Ta", 0.6246, 0.0079, 0.5392], ["O", 0.1119, 0.6742, 0.6476], ["O", 0.7901, 0.5496, 0.7418], ["O", 0.6109, 0.5377, 0.679], ["Ta", 0.0486, 0.1608, 0.7999], ["O", 0.4621, 0.7644, 0.9526], ["O", 0.3813, 0.8854, 0.4539], ["O", 0.178, 0.4113, 0.6796], ["O", 0.2465, 0.74, 0.8053], ["O", 0.1291, 0.1096, 0.9893], ["O", 0.6795, 0.309, 0.7131], ["O", 0.3648, 0.397, 0.4579], ["O", 0.565, 0.6275, 0.583], ["O", 0.4506, 0.5171, 0.867], ["O", 0.7756, 0.0209, 0.814], ["O", 0.2596, 0.5659, 0.5489], ["O", 0.166, 0.0599, 0.5668], ["Mg", 0.6408, 0.6084, 0.5241], ["O", 0.7074, 0.9255, 0.7258], ["Mg", 0.4463, 0.7856, 0.6014], ["O", 0.2193, 0.9377, 0.8718], ["O", 0.021, 0.6912, 0.9572], ["Mg", 0.1164, 0.8175, 0.8402], ["Mg", 0.9874, 0.1758, 0.6972], ["O", 0.181, 0.5249, 0.86], ["Ta", 0.8106, 0.9142, 0.6702], ["O", 0.9811, 0.2639, 0.5461], ["Mg", 0.9602, 0.638, 0.6125], ["Ta", 0.9296, 0.3507, 0.6209], ["Ta", 0.1079, 0.5912, 0.9179], ["Mg", 0.2554, 0.5764, 0.662], ["O", 0.3486, 0.443, 0.6253], ["O", 0.2097, 0.1053, 0.8086], ["O", 0.207, 0.5104, 0.9577], ["O", 0.647, 0.8947, 0.6473], ["Ta", 0.7822, 0.4246, 0.8868], ["O", 0.5923, 0.1449, 0.5758], ["O", 0.844, 0.5149, 0.6421], ["O", 0.6143, 0.6169, 0.9793], ["O", 0.7544, 0.724, 0.4951], ["O", 0.2249, 0.2319, 0.4849], ["O", 0.9782, 0.2823, 0.9611], ["Ta", 0.8317, 0.7324, 0.8525], ["Mg", 0.5494, 0.65, 0.9059], ["Ta", 0.4646, 0.3785, 0.8311], ["O", 0.375, 0.3233, 0.7183], ["O", 0.8941, 0.8739, 0.4598], ["Ta", 0.2337, 0.3059, 0.6244], ["O", 0.9015, 0.3336, 0.6849], ["O", 0.9864, 0.464, 0.8995], ["Ta", 0.1826, 0.7116, 0.5434], ["O", 0.4748, 0.6591, 0.7834], ["O", 0.0049, 0.4733, 0.5872], ["O", 0.9731, 0.0949, 0.8502], ["O", 0.9615, 0.8454, 0.8083], ["O", 0.3784, 0.3673, 0.9867], ["Mg", 0.5236, 0.1656, 0.9083], ["O", 0.7874, 0.0463, 0.9429], ["Mg", 0.6436, 0.5997, 0.7762], ["O", 0.4104, 0.0243, 0.901], ["O", 0.7839, 0.9597, 0.5446], ["Mg", 0.2599, 0.9864, 0.613]]}, "definitions": "The barrier for holes is the channel's valence edge less the insulator's, and that for electrons is the insulator's conduction edge less the channel's. By our own rule, the glass's valence edge passes over one filled level for every 20 anions, which in oxides usually puts it 0.2 to 0.7 eV under the highest, and with nitrogen can put it further. Its conduction edge passes over up to as many empty levels that are spread over fewer than ten atoms.", "run_times": ["r²SCAN and HSE06 on the channel's crystal in our DFT code (8 atoms): 26 s on 16 vCPUs (Intel Xeon).", "melt, quench and vibrations of the glass with PET-MAD, 6 runs (107 atoms): 2,184 to 2,443 s each on 4 vCPUs (AMD EPYC).", "r²SCAN relaxation of the glass in our DFT code, 6 runs (107 atoms): 145 to 549 s each on 16 vCPUs (AMD EPYC, Intel Xeon).", "levels of the glass in our DFT code, once with HSE06 and twice with dielectric-dependent PBE0, 6 runs (107 atoms): 219 to 254 s each on 16 vCPUs (AMD EPYC).", "melt and quench of the insulator on the channel with PET-MAD, 10 runs (220 atoms): 977 to 1,294 s each on 16 vCPUs (AMD EPYC).", "r²SCAN relaxation of the stack in our DFT code, 10 runs (220 atoms): 113 to 414 s each on 16 vCPUs (AMD EPYC, Intel Xeon)."]}